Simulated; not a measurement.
{"material": "amorphous SiO₂/largely crystalline HfO₂ with an oxide layer of 50% Ba and 50% Y", "family": "dipole layers between amorphous silica and largely crystalline hafnia", "design": {"dopant": "Y", "codopant": "Ba", "share": 50}, "added_cations_1e14_per_cm2": {"Ba": 3.63, "Y": 3.63}, "method": "Learned potentials made this structure. NEP89 quenched the two films, and PET-MAD relaxed them, and then, with every mass set to 25 u, melted the middle of the stack at 5000 K, held it at 3200 K for 4.5 ps, cooled it to 1400 K in 9 ps and then to 100 K, and relaxed it. r²SCAN at 500 eV (PAW, Γ point, dipole correction) then relaxed it for up to 12 steps, towards 0.12 eV/Å. Atoms tagged 0 stayed where the potentials put them, and those tagged 2 moved as one body. The undoped stacks' and crystalline oxides' values were calculated beforehand in the DFT code, with the same PAW files. A threshold shift is the vacuum step of a blank, which is the same stack with a layer of HfO₂, less this stack's.", "check_against_measurements": "This method missed its check: for six elements, differences between mean shifts were 0.32 V off, where 0.25 was allowed and predicting no change gives 0.44. That supports a large change's direction, and not its size. The other quantities are unchecked. No measured shift was compared for Ba. Measured with Y alone, in other stacks: −0.14 V for 0.1 nm of its oxide, and −0.22 V for 0.7 nm (Zheng et al., IEEE Transactions on Electron Devices, 2022).", "limits": "There is no silicon channel, gate metal or fixed charge, and the layer was put at the interface by hand. The potentials have no explicit long-range electrostatics. PET-MAD's energies favour large dipoles more than r²SCAN's do, so it probably exaggerates differences between layers. The slab's free faces can set its gap. The melt's height is fixed by an assumed volume for each oxide, which the added thickness mostly repeats.", "note": "This is one small glass. Its step scatters from glass to glass by 0.6 to 1.2 V, depending on the layer, so only the mean of many is a prediction. A state's shares are as the DFT code divides it among the atoms, and another division would give other shares.", "zero_of_the_shifts": "The blank only adds HfO₂ to HfO₂, which should shift nothing, yet its vacuum step lies 0.26 ± 0.05 V from that of the stack with no layer, for an unknown cause. So the zero of these shifts is unsure by about that much, and those from the blank were mostly more negative than the measured ones.", "threshold_shift_of_all_cells_V": {"mean": -1.091, "standard_error": 0.063, "cells": 128, "mean_from_the_stack_with_no_layer": -0.827}, "r2SCAN": {"vacuum_step_hafnia_less_silica_eV": -0.189, "slab_gap_eV": 3.914, "highest_filled_state_shares": {"Si": 0.0, "O": 0.94, "Hf": 0.03, "Ba": 0.01, "Y": 0.02}, "lowest_empty_state_shares": {"Si": 0.19, "O": 0.71, "Hf": 0.01, "Ba": 0.06, "Y": 0.03}, "threshold_shift_V": -2.213, "largest_force_left_eV_per_angstrom": 0.09, "dopants": {"Ba": {"effective_coordination_number": 5.35, "oxygen_bond_angstrom": 2.717, "share_of_its_oxygens_on_Si": 0.76, "share_of_its_oxygens_on_Hf": 0.29}, "Y": {"effective_coordination_number": 5.14, "oxygen_bond_angstrom": 2.236, "share_of_its_oxygens_on_Si": 0.39, "share_of_its_oxygens_on_Hf": 0.67}}, "Si_O_Si_bridges": 42, "oxygens_on_one_Si": 12, "O_O_bonds": 0}, "structure_from_the_learned_potentials": {"cell_angstrom": [10.5, 10.5, 29.0], "elements": "Si O O O O O Si Si Si O O Si O O O O Si O Si O O Si Si O O O Si O O Si O O Si Si O Si O Si O O Si Si Si O O O O O Si O O O O O O O O O Si O O O Si O Si O Si O O O Si O Hf Hf Hf O O O O O O O O O O O O Hf Hf Hf O O Hf Hf Hf O Hf Hf O Hf Hf O O O O O Hf O O O Hf Hf O Hf O O O Hf O Hf O O O O O O O O Hf O O O O O O Hf Hf Hf O Hf O O O O O O O O Ba Y O Y O Y O Y Ba O O Ba O Ba", "tags": "111000101110100101011000000101000111100011001001010100101011011010010101222211222112211111121122212121211122111121112212211112222212212122211122111111111111111111", "positions_angstrom": [[9.246, 5.37, 11.612], [8.826, 5.376, 9.988], [6.303, 9.203, 10.493], [1.648, 9.165, 5.662], [3.771, 7.743, 5.284], [7.476, 1.032, 5.925], [1.333, 1.939, 12.953], [8.667, 5.42, 8.338], [7.853, 1.536, 16.25], [0.855, 0.387, 12.674], [4.986, 2.935, 11.446], [5.131, 8.196, 6.071], [3.106, 7.046, 12.346], [7.151, 5.95, 8.219], [3.136, 3.356, 7.228], [9.419, 7.63, 16.349], [9.757, 3.975, 6.316], [7.784, 2.614, 15.067], [4.71, 3.02, 7.2], [2.96, 2.019, 13.07], [1.815, 4.256, 9.469], [0.182, 9.459, 6.278], [2.316, 7.725, 5.981], [6.136, 0.165, 7.948], [9.752, 8.157, 5.941], [8.655, 4.036, 7.505], [6.038, 0.501, 6.388], [1.783, 9.068, 10.889], [9.465, 2.635, 5.511], [1.504, 4.168, 11.079], [4.958, 1.707, 6.262], [1.26, 6.576, 5.562], [10.224, 6.617, 6.126], [3.135, 8.262, 11.381], [4.648, 3.985, 13.865], [5.249, 2.053, 10.172], [2.922, 4.365, 11.849], [5.891, 5.716, 7.23], [1.317, 1.88, 8.529], [0.708, 3.971, 7.033], [5.988, 10.454, 9.554], [3.88, 3.288, 12.663], [0.189, 0.71, 8.688], [9.818, 6.382, 7.698], [6.342, 0.041, 12.913], [0.458, 9.828, 7.854], [9.933, 0.17, 5.562], [4.487, 0.608, 9.926], [9.016, 1.282, 6.279], [0.52, 2.564, 14.158], [6.062, 6.858, 6.056], [10.466, 0.432, 10.233], [9.345, 1.273, 7.899], [4.539, 5.926, 8.121], [3.738, 7.599, 9.96], [2.402, 7.455, 7.591], [8.96, 6.742, 12.498], [9.585, 5.311, 5.388], [0.562, 9.936, 11.377], [0.967, 2.7, 11.528], [4.741, 8.423, 7.642], [4.137, 9.393, 11.953], [9.639, 8.139, 13.059], [5.104, 2.772, 8.744], [5.759, 9.264, 12.174], [5.697, 9.625, 5.565], [1.774, 3.389, 8.098], [0.378, 5.223, 11.54], [5.662, 4.224, 6.63], [6.055, 7.851, 12.887], [3.788, 7.325, 8.398], [6.758, 1.338, 10.2], [4.361, 4.299, 23.276], [7.862, 9.552, 23.294], [6.111, 1.635, 22.179], [7.861, 0.52, 21.902], [1.054, 7.138, 17.931], [6.368, 5.265, 16.264], [6.113, 8.257, 23.663], [4.362, 3.046, 21.691], [7.865, 8.301, 21.708], [9.639, 4.873, 16.094], [4.377, 4.58, 18.036], [6.109, 5.446, 23.708], [6.108, 0.2, 23.715], [6.517, 0.632, 16.24], [6.177, 1.815, 20.014], [2.584, 5.757, 18.317], [4.264, 8.491, 19.476], [6.146, 5.805, 18.305], [6.113, 7.082, 20.062], [4.361, 0.519, 21.894], [9.604, 6.213, 17.72], [1.062, 3.091, 19.619], [4.361, 9.553, 23.291], [0.861, 0.52, 21.894], [0.861, 4.3, 23.281], [7.737, 3.253, 19.6], [4.364, 8.298, 21.707], [5.992, 0.518, 18.304], [7.86, 4.299, 23.279], [2.581, 7.122, 20.043], [2.611, 0.203, 23.712], [4.426, 9.871, 17.736], [9.674, 9.71, 19.929], [7.861, 10.011, 18.204], [2.613, 6.889, 22.188], [9.608, 3.007, 23.654], [9.578, 2.138, 19.985], [7.858, 2.111, 17.845], [4.36, 3.182, 19.579], [0.86, 8.484, 19.503], [9.614, 8.259, 23.664], [7.809, 8.478, 19.591], [2.662, 4.389, 19.816], [8.781, 9.111, 14.03], [7.862, 5.774, 21.896], [9.61, 1.638, 22.183], [4.322, 7.068, 18.019], [9.613, 6.89, 22.189], [2.613, 5.448, 23.709], [2.555, 9.622, 19.373], [0.567, 9.848, 17.821], [9.587, 7.142, 19.828], [2.666, 1.891, 20.038], [2.612, 3.007, 23.646], [0.857, 3.047, 21.697], [9.612, 0.202, 23.716], [2.611, 1.636, 22.177], [7.861, 3.047, 21.694], [7.548, 7.285, 17.971], [9.611, 5.447, 23.709], [0.863, 5.772, 21.895], [2.505, 4.924, 16.301], [0.862, 8.298, 21.707], [9.608, 0.594, 18.463], [0.861, 9.554, 23.29], [6.112, 6.89, 22.187], [6.11, 3.005, 23.648], [2.538, 0.268, 17.378], [6.058, 4.352, 19.82], [0.63, 4.606, 18.332], [4.363, 5.772, 21.89], [2.611, 8.26, 23.661], [8.363, 4.316, 12.461], [8.19, 4.871, 18.592], [0.539, 7.961, 13.829], [9.276, 0.726, 16.252], [6.888, 8.563, 15.599], [7.958, 4.716, 14.859], [4.678, 2.053, 17.933], [0.867, 3.366, 16.224], [0.772, 1.881, 18.011], [10.487, 9.3, 15.628], [9.785, 9.024, 11.677], [4.301, 3.483, 16.134], [8.322, 1.365, 12.633], [2.196, 9.624, 15.853], [2.682, 1.994, 16.245], [5.467, 5.928, 11.475], [5.976, 9.586, 19.779], [2.776, 7.227, 14.807]]}, "structure_after_r2SCAN": {"cell_angstrom": [10.5, 10.5, 29.0], "elements": "Si O O O O O Si Si Si O O Si O O O O Si O Si O O Si Si O O O Si O O Si O O Si Si O Si O Si O O Si Si Si O O O O O Si O O O O O O O O O Si O O O Si O Si O Si O O O Si O Hf Hf Hf O O O O O O O O O O O O Hf Hf Hf O O Hf Hf Hf O Hf Hf O Hf Hf O O O O O Hf O O O Hf Hf O Hf O O O Hf O Hf O O O O O O O O Hf O O O O O O Hf Hf Hf O Hf O O O O O O O O Ba Y O Y O Y O Y Ba O O Ba O Ba", "tags": "111000101110100101011000000101000111100011001001010100101011011010010101222211222112211111121122212121211122111121112212211112222212212122211122111111111111111111", "positions_angstrom": [[9.165, 5.192, 11.564], [8.829, 5.284, 9.947], [6.28, 9.097, 10.414], [1.648, 9.165, 5.662], [3.771, 7.743, 5.284], [7.476, 1.032, 5.925], [1.29, 1.734, 12.815], [8.667, 5.42, 8.338], [7.728, 1.329, 15.981], [0.804, 0.182, 12.582], [4.896, 2.841, 11.394], [5.131, 8.196, 6.071], [3.073, 6.929, 12.28], [7.151, 5.95, 8.219], [3.136, 3.356, 7.228], [9.244, 7.378, 16.025], [9.757, 3.975, 6.316], [7.684, 2.438, 14.828], [4.71, 3.02, 7.2], [2.919, 1.839, 12.98], [1.799, 4.246, 9.471], [0.182, 9.459, 6.278], [2.316, 7.725, 5.981], [6.136, 0.165, 7.948], [9.752, 8.157, 5.941], [8.655, 4.036, 7.505], [6.038, 0.501, 6.388], [1.834, 8.987, 10.776], [9.465, 2.635, 5.511], [1.447, 4.023, 11.059], [4.958, 1.707, 6.262], [1.26, 6.576, 5.562], [10.224, 6.617, 6.126], [3.13, 8.195, 11.348], [4.62, 3.848, 13.758], [5.227, 1.96, 10.115], [2.837, 4.234, 11.869], [5.891, 5.716, 7.23], [1.317, 1.88, 8.529], [0.708, 3.971, 7.033], [5.962, 10.392, 9.531], [3.81, 3.131, 12.606], [0.189, 0.71, 8.688], [9.818, 6.382, 7.698], [6.367, -0.121, 12.837], [0.458, 9.828, 7.854], [9.933, 0.17, 5.562], [4.461, 0.541, 9.865], [9.016, 1.282, 6.279], [0.419, 2.384, 13.957], [6.062, 6.858, 6.056], [10.419, 0.328, 10.197], [9.345, 1.273, 7.899], [4.539, 5.926, 8.121], [3.778, 7.546, 9.955], [2.402, 7.455, 7.591], [8.854, 6.552, 12.426], [9.585, 5.311, 5.388], [0.53, 9.756, 11.264], [0.984, 2.502, 11.374], [4.741, 8.423, 7.642], [4.137, 9.302, 11.933], [9.604, 7.948, 12.872], [5.104, 2.772, 8.744], [5.766, 9.133, 12.099], [5.697, 9.625, 5.565], [1.774, 3.389, 8.098], [0.288, 5.004, 11.567], [5.662, 4.224, 6.63], [6.045, 7.686, 12.755], [3.788, 7.325, 8.398], [6.725, 1.263, 10.183], [4.22, 4.047, 22.979], [7.721, 9.299, 22.998], [5.97, 1.382, 21.883], [7.72, 0.267, 21.605], [0.901, 6.934, 17.624], [6.192, 5.068, 16.02], [5.972, 8.005, 23.367], [4.222, 2.794, 21.395], [7.724, 8.049, 21.412], [9.505, 4.648, 15.854], [4.22, 4.432, 17.829], [5.968, 5.194, 23.412], [5.967, -0.052, 23.419], [6.382, 0.446, 15.968], [6.059, 1.584, 19.737], [2.422, 5.544, 18.083], [4.112, 8.292, 19.188], [6.012, 5.595, 18.064], [5.954, 6.861, 19.766], [4.22, 0.266, 21.597], [9.45, 5.999, 17.449], [0.922, 2.85, 19.343], [4.22, 9.301, 22.994], [0.72, 0.268, 21.598], [0.72, 4.048, 22.985], [7.597, 3.024, 19.324], [4.223, 8.046, 21.411], [5.865, 0.319, 18.032], [7.719, 4.046, 22.983], [2.436, 6.897, 19.748], [2.47, -0.049, 23.415], [4.261, 9.732, 17.504], [9.504, 9.49, 19.672], [7.714, 9.774, 17.909], [2.472, 6.637, 21.892], [9.467, 2.755, 23.358], [9.438, 1.904, 19.707], [7.761, 1.884, 17.572], [4.225, 2.983, 19.312], [0.697, 8.258, 19.228], [9.473, 8.007, 23.368], [7.657, 8.266, 19.315], [2.506, 4.153, 19.563], [8.762, 8.989, 13.767], [7.721, 5.522, 21.599], [9.47, 1.385, 21.887], [4.162, 6.908, 17.702], [9.472, 6.638, 21.893], [2.472, 5.195, 23.412], [2.385, 9.397, 19.108], [0.39, 9.609, 17.571], [9.452, 6.91, 19.537], [2.54, 1.651, 19.701], [2.472, 2.755, 23.35], [0.716, 2.795, 21.401], [9.472, -0.05, 23.419], [2.47, 1.384, 21.881], [7.72, 2.795, 21.398], [7.424, 7.067, 17.702], [9.47, 5.195, 23.413], [0.722, 5.52, 21.599], [2.362, 4.726, 16.062], [0.721, 8.045, 21.411], [9.445, 0.367, 18.199], [0.72, 9.302, 22.994], [5.971, 6.637, 21.891], [5.969, 2.753, 23.352], [2.368, 0.094, 17.165], [5.932, 4.129, 19.56], [0.482, 4.396, 18.092], [4.222, 5.52, 21.594], [2.47, 8.007, 23.365], [8.231, 4.123, 12.315], [8.036, 4.644, 18.303], [0.498, 7.747, 13.64], [9.13, 0.488, 15.958], [6.828, 8.411, 15.364], [7.802, 4.552, 14.661], [4.673, 1.933, 17.648], [0.733, 3.188, 16.007], [0.605, 1.643, 17.73], [10.381, 9.071, 15.414], [9.819, 8.732, 11.44], [4.184, 3.329, 15.936], [8.349, 1.224, 12.52], [2.077, 9.462, 15.632], [2.575, 1.832, 16.073], [5.364, 5.748, 11.429], [5.84, 9.365, 19.497], [2.732, 7.058, 14.764]]}, "run_times": ["melt and quench of 2 cells with the learned potential PET-MAD, 64 runs (162 atoms): 2,029 to 4,530 s each on 4 vCPUs (AMD EPYC, Intel Xeon).", "r²SCAN relaxation, 128 runs (162 atoms): 105 to 1,453 s each on 16 vCPUs (AMD EPYC, Intel Xeon).", "HSE06 single point, 4 runs (162 atoms): 361 to 460 s each on 16 vCPUs (AMD EPYC)."]}